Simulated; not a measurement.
{"formula": "MgV2O4", "space_group": "P1", "property": "surface energy and band edges", "of": {"face": "(1 0 -4)", "terminations": ["VO2 (out of MgV5O12), with Mg3V5O8 (out of Mg5V7O12) at 1.47 Å and MgV5O12 at 2.96 Å beneath it as cut", "Mg2V2O4 (out of Mg5V7O12), with MgV4O10 (out of MgV5O12) at 1.48 Å and Mg5V7O12 at 2.97 Å beneath it as cut"]}, "method": {"name": "r²SCAN+U (U = 1 eV on V) on a slab", "program": "dft"}, "notes": ["The cut isn't flat, but goes round some atoms.", "The cut breaks 14.6 V–O (1.99 to 2.11 Å) and 5.3 Mg–O (1.94 to 2.10 Å) bonds per nm², for the two new faces together.", "The slab's two sides differ, so its energy and stress are their means, and any pair of numbers is in the order of the terminations.", "In the slab, the orbitals that have a U started from the crystal's own filling. The free atoms were slightly shaken. The outer ions' other fillings weren't searched, and one may lie lower.", "The slab is bare and stoichiometric. A learned potential (PET-OMat) chose its cut and starting positions, from which r²SCAN+U relaxed it, with its middle held.", "The remaining notes are on the crystal's structure and ground state.", "In our tests on oxides, the gap in r²SCAN with a U missed measured ones by 0.5 eV on average, and was about as often too wide as too narrow.", "r²SCAN+U can choose the wrong magnetic order, or give one to a crystal that really has none.", "With a U, an order of the d orbitals can distort a crystal far more than it really does."], "caution": "Some of these results are doubtful; see the notes after them.", "values": {"mean_surface_energy_J_per_m2": null, "ionisation_energy_eV": null, "electron_affinity_eV": null}, "structure": {"cell": {"a": 5.944, "b": 5.946, "c": 14.63, "alpha": 89.55, "beta": 89.56, "gamma": 60.28}, "sites": [["Mg", "1a", 0, 0, 0], ["Mg", "1a", 0.0012, 0.0063, 0.6271], ["Mg", "1a", 0.0022, 0.9996, 0.25], ["Mg", "1a", 0.3377, 0.3341, 0.3323], ["Mg", "1a", 0.6683, 0.6708, 0.6695], ["Mg", "1a", 0.6695, 0.6677, 0.9153], ["V", "1a", 0.1686, 0.1679, 0.7919], ["V", "1a", 0.1692, 0.6736, 0.7913], ["V", "1a", 0.3336, 0.3329, 0.9579], ["V", "1a", 0.3336, 0.3379, 0.5822], ["V", "1a", 0.3383, 0.8349, 0.4579], ["V", "1a", 0.4968, 0.0023, 0.1238], ["V", "1a", 0.4992, 0.5025, 0.1247], ["V", "1a", 0.6725, 0.6644, 0.2899], ["V", "1a", 0.6733, 0.1699, 0.7909], ["V", "1a", 0.8347, 0.8354, 0.4577], ["V", "1a", 0.8355, 0.3389, 0.4571], ["V", "1a", 0.9993, 0.5006, 0.1246], ["O", "1a", 0.0079, 0.0077, 0.8671], ["O", "1a", 0.0097, 0.996, 0.3847], ["O", "1a", 0.0331, 0.4877, 0.8714], ["O", "1a", 0.1538, 0.1692, 0.5364], ["O", "1a", 0.162, 0.69, 0.5376], ["O", "1a", 0.1744, 0.639, 0.0432], ["O", "1a", 0.1821, 0.1725, 0.0472], ["O", "1a", 0.3098, 0.8512, 0.7149], ["O", "1a", 0.3263, 0.3446, 0.1983], ["O", "1a", 0.3323, 0.3335, 0.7121], ["O", "1a", 0.3588, 0.8193, 0.2023], ["O", "1a", 0.4894, 0.4902, 0.8688], ["O", "1a", 0.4972, 0.0308, 0.8739], ["O", "1a", 0.5146, 0.972, 0.3763], ["O", "1a", 0.525, 0.5074, 0.3769], ["O", "1a", 0.6378, 0.1837, 0.0458], ["O", "1a", 0.6623, 0.6758, 0.5326], ["O", "1a", 0.6735, 0.6579, 0.0507], ["O", "1a", 0.685, 0.1591, 0.5352], ["O", "1a", 0.8108, 0.8316, 0.2052], ["O", "1a", 0.8252, 0.3613, 0.2073], ["O", "1a", 0.8418, 0.3139, 0.7131], ["O", "1a", 0.8479, 0.8474, 0.7165], ["O", "1a", 0.981, 0.5175, 0.3805]], "relaxed_in": "r²SCAN+U (U = 1 eV on V)", "starting_structure": "a calculated one from the Materials Project", "slab": {"atoms": 168, "thickness_A": 11.9, "surface_cell": {"a": 5.95, "b": 25.36, "gamma": 90.0}}}, "ground_state": {"method": "r²SCAN+U", "program": "dft", "energy_above_hull_meV_per_atom": 15, "magnetic_order": "ferrimagnetic", "kind_of_order_is_decided_in_this_method": false}, "notes_on_the_results": {"notes": ["Those differ slightly, which adds to the error of any difference between the runs, and can by itself fail a check.", "The slab, or the cell that it's set against, may not have kept the crystal's state of spins and orbitals, since the slab has under a quarter of that cell's gap. So its figures are unreliable, and none is given as a value.", "The remaining notes are on the crystal's structure and ground state.", "The crystal's relaxation began in space group P3m1 with 42 atoms in the primitive cell, and didn't keep that symmetry.", "The crystal lies 15 meV per atom above another structure of this formula, one from the Materials Project in space group I4_1/a.", "The magnetic order is undecided, since the lowest states are too close to rank with confidence."], "on_the_method": {"known_error": "None applies, since it gives no value."}}, "run_times": {"this_property": ["The learned potential PET-OMat, first guess at the structure, which DFT may not use (42 atoms): 12 s on 4 vCPUs (AMD EPYC).", "The learned potential PET-OMat, screening and relaxations of candidate slabs, 8 runs: from 8 s (at most 96 atoms) to 20 min (at most 200 atoms, 14 faces) on 16 vCPUs, summing to 43 min.", "r²SCAN+U single point, with its SCF unconverged, 3 runs (210 atoms, 10 k-points, spin-polarised, cell with vacuum): 2.2 to 5.6 h each on 32 vCPUs (Intel Xeon), summing to 10 h.", "r²SCAN+U single point, out of memory, 2 runs (210 atoms, 10 k-points, spin-polarised, cell with vacuum): 33 to 48 s each on 32 vCPUs (Intel Xeon).", "r²SCAN+U single point (210 atoms, 10 k-points, spin-polarised, cell with vacuum): 4.4 h on 32 vCPUs (Intel Xeon).", "r²SCAN+U single point, 9 runs (spin-polarised): from 72 s (42 atoms, 120 k-points) to 13 min (168 atoms, 10 k-points, cell with vacuum) on 16 vCPUs, summing to 64 min.", "r²SCAN+U single point, 13 runs (spin-polarised): from 8.3 min (42 atoms, 660 k-points) to 3.4 h (252 atoms, 24 k-points, cell with vacuum) on 32 vCPUs, summing to 14 h.", "r²SCAN+U relaxation in a fixed cell, 7 runs (spin-polarised): from 4.2 min (42 atoms, 80 k-points, 6 steps) to 74 min (168 atoms, 4 k-points, cell with vacuum, 15 steps) on 16 vCPUs (Intel Xeon), summing to 3.8 h.", "r²SCAN+U relaxation in a fixed cell, 3 runs (spin-polarised, cell with vacuum): from 24 min (210 atoms, 8 k-points, 18 steps) to 29 min (168 atoms, 14 k-points, 10 steps) on 32 vCPUs (AMD EPYC), summing to 80 min.", "r²SCAN+U single point with band energies (210 atoms, 10 k-points, bands at 22 k-points, spin-polarised, cell with vacuum): 13 min on 32 vCPUs (AMD EPYC).", "r²SCAN+U single point with band energies, 2 runs (42 atoms, bands at 1 k-point, spin-polarised): 71 s (24 k-points) and 1.8 min (50 k-points) on 16 vCPUs (Intel Xeon).", "HSE06 single point with band energies (42 atoms, 24 k-points, bands at 1 k-point, spin-polarised): 9.1 min on 32 vCPUs (Intel Xeon).", "Together these used 1078 vCPU-hours.", "These runs were for 6 cuts of its faces together."]}}